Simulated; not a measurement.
{"formula": "Cs2I4O11", "space_group": "P2_1/c", "property": "point defect", "of": {"defect": "S on O's site", "site": ["O", "4e", 0.3975, 0.0349, 0.6078]}, "method": {"name": "r²SCAN supercell at one k-point, searched from several starting structures in PBEsol, relaxed in VASP, given its energies by single points in our DFT code, corrected for its size, and set against HSE06's band edges", "program": "VASP 6.6.1 for the supercells' structures, with our DFT code for their energies, our DFT code for the band edges and the permittivity, and pydefect 0.10.1 for the correction", "known_error": "This sort of defect wasn't checked systematically, but donors' levels deeper than 0.1 eV were 0.4 eV from measured ones on average, and anion vacancies' 0.6 eV; formation energies were 0.5 eV off for Schottky and Frenkel pairs, nearly all in halides, and a like calculation of neutral oxygen vacancies was 0.8 eV off. All those tests but the oxygen vacancies' had VASP's energies for the supercells, and not our DFT code's. The cells weren't relaxed again in our DFT code, which would usually change the energies only slightly. A capture's relaxation and emission peak are more sensitive to that."}, "notes": ["The remaining notes are on the crystal's structure and ground state.", "The gap in r²SCAN is typically 20 to 30% too narrow, by our tests."], "caution": "Some of these results are doubtful; see the notes after them.", "values": {"host_band_gap_eV": 4.33, "stable_charges": [4, 2, 0], "further_charges_may_be_stable": true, "transition_levels": [{"charges": "+4/+2", "above_valence_band_eV": 1.18, "below_conduction_band_eV": 3.15}, {"charges": "+2/0", "above_valence_band_eV": 1.39, "below_conduction_band_eV": 2.95}], "formation_energy_with_fermi_level_at_valence_band_top_eV": {"+4": null, "+3": 4.13, "+2": 5.27, "+1": 7.06, "0": 8.04}, "formation_energy_with_fermi_level_in_mid_gap_eV": 8.04, "growth_for_these_energies": {"chemical_potentials_from_elements_at_0_K_eV": {"S": -6.02, "O": 0.0}, "in_equilibrium_with": ["solid CsIO₃ from the Materials Project", "solid Cs₂SO₄ from the Materials Project"]}, "unpaired_electrons": {"+4": null, "+2": 0, "0": 0}, "capture_of_a_carrier": {"charge_before": 2, "captures": "electron", "zero_phonon_line_eV": 2.53, "relaxation_energy_eV": null, "mean_phonon_energy_meV": null, "huang_rhys_factor": null, "classical_barrier_to_nonradiative_capture_eV": null, "emission_peak_if_radiative_eV": null, "emission_width_at_300_K_eV": null}}, "structure": {"cell": {"a": 12.818, "b": 7.474, "c": 16.241, "beta": 121.85}, "sites": [["Cs", "4e", 0.1247, 0.2459, 0.0606], ["Cs", "4e", 0.37, 0.2474, 0.4288], ["I", "4e", 0.009, 0.5166, 0.2343], ["I", "4e", 0.2324, 0.7207, 0.731], ["I", "4e", 0.27, 0.7232, 0.4953], ["I", "4e", 0.4929, 0.037, 0.738], ["O", "4e", 0.0613, 0.7455, 0.7202], ["O", "4e", 0.0776, 0.5317, 0.8936], ["O", "4e", 0.1074, 0.1147, 0.2501], ["O", "4e", 0.1583, 0.6781, 0.6033], ["O", "4e", 0.1635, 0.548, 0.4208], ["O", "4e", 0.2371, 0.5387, 0.2347], ["O", "4e", 0.3286, 0.7066, 0.9201], ["O", "4e", 0.3867, 0.1142, 0.2433], ["O", "4e", 0.3975, 0.0349, 0.6078], ["O", "4e", 0.3979, 0.5791, 0.5774], ["O", "4e", 0.4109, 0.7452, 0.7521]], "relaxed_in": "r²SCAN", "starting_structure": "a measured one from the Crystallography Open Database"}, "ground_state": {"method": "r²SCAN", "program": "our DFT code", "energy_above_hull_meV_per_atom": 0, "magnetic_order": "none"}, "notes_on_the_results": {"notes": ["Charges from +4 to −2 were calculated, in a supercell of 136 atoms whose images lie 14.8 Å apart. There, at one mean-value k-point, away from Γ, VASP relaxed 27 defect structures with PBEsol, and then, with r²SCAN, the best at each charge that the defect held. A relaxation stops, often at its first step in the second functional, once it is predicted to gain under 4 meV more in the first or 8 meV in the second, and that gain is counted. One that runs out of steps may have up to 50 meV left. The size correction (after Kumagai and Oba) uses a static permittivity of 9 to 34 by axis. Of three sites it is on the one that is lowest at a charge of 0, by 0.09 and 0.47 eV in PBEsol. Its other charges were started only there, and on another site its levels may differ. Of the eleven sites that O has, only three were calculated.", "Aligned by the mean electrostatic potential, HSE06's valence-band top lies 0.59 eV below r²SCAN's, and its conduction-band bottom 0.26 eV above r²SCAN's, whose gap is 3.48 eV with the supercell's settings. These values leave out spin–orbit coupling, which narrows the ground state's gap by 0.07 eV. Unless it is said below, a deep level stays put while those edges move, so its depth changes by that edge's shift.", "The formation energies and levels are from single points in our DFT code with r²SCAN, at the same k-point, on the structures that VASP relaxed: the perfect cell's and the defect's at charges of +4, +3, +2, +1, 0, −1 and −2. The elements' energies are our DFT code's too, as the chemical potentials are. The structures, the spins, the orbitals that decide which states count and the relaxation that follows a capture are VASP's. So are r²SCAN's own gap and band edges above, and the energy by which the perfect crystal traps a carrier, which therefore compares only roughly with the energies here.", "The level (+4/+2) takes more than one electron at once, but there the charge +3 lies 0.04 eV higher, so near that a negative U isn't shown. The level (+2/0) takes more than one electron at once (negative U), and there the charge +1 lies 0.41 eV higher.", "At a charge of 0, it has 1 I at 2.25 Å, where O had 1 I at 1.80 Å, and lies 0.3 Å off the site. At a charge of +2, it has 1 O at 1.65 Å, where O had 1 I at 1.80 Å (of which 1 I is now 2.91 Å away), and lies 1.1 Å off the site, and 2 O atoms have moved 0.7 to 0.9 Å towards the defect's site. At a charge of −2, it has 1 I at 2.30 Å, where O had 1 I at 1.80 Å, and lies 0.4 Å off the site, and 2 O atoms have moved 0.7 to 0.9 Å off their sites. At a charge of +4, with two unpaired electrons and 90% of the atoms' spin on one S and one O, it has 1 O at 1.48 Å, where O had 1 I at 1.80 Å (of which 1 I is now 3.29 Å away), and lies 1.4 Å off the site, and one I atom has moved 1.1 Å away from the defect's site.", "By these energies the crystal can't form from I₂ and O₂ at 1000 K and 1 bar (−1.06 eV for I and −1.10 eV for O), so the growth that needs the least of those gases is taken, whether or not it is the best.", "At a charge of +2 the defect can capture an electron from the conduction-band bottom, which frees 2.53 eV. The energy that the atoms then give to phonons is uncertain, since before they move the captured carrier may lie partly in a band, so it isn't given, and nor is what follows from it. Any error in HSE06's gap passes into these energies. This capture is at the level (+2/+1), 1.80 eV above the valence-band top and 2.53 eV below the conduction-band bottom. That isn't among the levels above, since the state at a charge of +1 misses being stable by 0.41 eV where it comes nearest. In that state, with one unpaired electron and 54% of the atoms' spin on one S, it has 2 I at 2.45 to 2.88 Å, 1 O at 2.94 Å and 1 Cs at 3.42 Å, where O had 2 I at 1.80 to 2.88 Å, 1 O at 2.79 Å and 1 Cs at 3.17 Å, and lies 0.3 Å off the site. The electron is taken from its band's edge, though by this method it first traps itself in this crystal, by 1.68 eV, which would lower the zero-phonon line by as much.", "At a charge of −2, but for the move of the conduction-band bottom to HSE06's, electrons are bound hardly more deeply than in the perfect crystal, if at all, and may lie on the host. So that charge isn't counted. Whether a charge more negative than 0 is stable isn't known, since that turns on an energy that this method can't give.", "These numbers aren't settled, and are only for information. With the Fermi level at the valence-band top, the formation energy came out at 11.06 eV at a charge of −1 and 13.62 eV at −2. Counted from the valence-band top, the runs put the level (0/−2) at 2.79 eV.", "No charge more positive than +4 was calculated, though it may reach one, so a level may be missing, and the formation energy too high. Each charge's spin was chosen at a k-point that splits degenerate levels, and in PBEsol unless another came close there, so a higher one may be the true one. An electron that might trap itself beside it wasn't sought. Only the nearest neighbours are listed, so longer bonds may be left out. HSE06 often makes so wide a gap too narrow, by a few tenths of an eV or, in the widest, by over 2 eV, so levels may lie further from one edge or both than is given, and one just inside the true gap may be missed. The edges' error also passes into the formation energies of charged states, and of those with a shallow or localised carrier.", "With two or more holes, this defect may have a lower structure than the search found, since the atoms around it can then bond or move in more ways than were tried. So the values that this is likeliest to change aren't given, and the others are for the structures that were found."]}, "run_times": {"this_property": ["Our DFT code, r²SCAN single point (68 atoms, 12 k-points): 31 s on 16 vCPUs (Intel Xeon).", "Our DFT code, HSE06 single point with band energies (68 atoms, 4 k-points, bands at 2 k-points): 6.9 min on 32 vCPUs (Intel Xeon).", "Our DFT code, r²SCAN single point with band energies (68 atoms, 16 k-points, bands at 4 k-points): 35 s on 16 vCPUs (Intel Xeon).", "Our DFT code, r²SCAN DFPT Γ-point phonons, permittivity and Born charges with their ground state (68 atoms, 12 k-points, further k-points of its own for the field's response): 17 min on 16 vCPUs (Intel Xeon).", "pydefect, finite-size charge corrections, 28 runs: 2 to 4 s each on 4 vCPUs, summing to 80 s.", "Our DFT code, r²SCAN single point, 8 runs (136 atoms, 1 k-point): from 2.2 min to 8.2 min (both of those: spin-polarised, charged cell) on 4 vCPUs (Intel Xeon), summing to 41 min.", "Its runs, timed or not, include those on the perfect crystal, and any on an element, but not those behind its hull of competing phases."]}}